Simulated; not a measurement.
{"formula": "CuRhGeS4", "space_group": "Imma", "property": "band gap", "method": {"name": "HSE06, without phonons or spin–orbit coupling, but for the values that name the coupling", "program": "dft"}, "notes": ["HSE06's band edges were sought on its k-mesh, at points where the ground state's bands lie at or near their edges, and where its own levels pointed to a narrower gap. So a place that symmetry doesn't fix is usually taken from those bands, and is only rough.", "Coordinates of k are in the reciprocal axes of the conventional cell."], "values": {"band_gap_eV": 1.22, "gap_type": "indirect", "valence_top_at": "near k = (0, 0.25, 0)", "conduction_bottom_at": "Γ", "least_direct_gap_eV": 1.29, "least_direct_gap_at": "Γ", "band_gap_with_spin_orbit_eV": 1.22}, "structure": {"cell": {"a": 6.99, "b": 7.059, "c": 9.795}, "sites": [["Cu", "4e", 0, 0.25, 0.6199], ["Rh", "4a", 0, 0, 0], ["Ge", "4c", 0.25, 0.25, 0.25], ["S", "8h", 0, 0.0109, 0.2413], ["S", "8i", 0.2271, 0.25, 0.0079]], "relaxed_in": "r²SCAN", "starting_structure": "a calculated one from the Alexandria database"}, "ground_state": {"method": "r²SCAN", "program": "dft", "energy_above_hull_meV_per_atom": 0, "band_gap_eV": 0.66, "magnetic_order": "none"}, "notes_on_the_results": {"notes": ["At their nearest, the two edges' k-points lie 0.22 Å⁻¹ apart.", "Spin–orbit coupling doesn't change the gap in r²SCAN on this structure, and so is taken not to change HSE06's."], "on_the_method": {"known_error": "In our tests on 13 compounds of Ru, Rh or Os without moments, to which it gave under 2.3 eV, HSE06's gap was always wider than the measured one, by 0.35 eV on average."}}, "run_times": {"this_property": ["HSE06 single point with band energies (14 atoms, 4×4×4 k-mesh, bands at 3 k-points): 41 s on 16 vCPUs (AMD EPYC).", "r²SCAN+SOC single point with band energies (14 atoms, 4×4×4 k-mesh, with a search for the band edges over many further k-points): 10 s on 16 vCPUs (AMD EPYC).", "Together these used 14 vCPU-minutes.", "Of these, the runs added for a study of the band edges with spin–orbit coupling (methods run: r²SCAN+SOC) used 2.7 vCPU-minutes.", "A calculation may also rest on runs that weren't added for it."]}}